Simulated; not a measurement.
{"formula": "Ca8In3", "space_group": "P-1", "property": "surface energy and work function", "of": {"face": "(1 0 0)", "terminations": ["Ca, with Ca at 0.21 Å and 2 In at 0.38 Å beneath it as cut", "Ca, with Ca at 1.46 Å and Ca2In2 at 1.77 Å beneath it as cut"]}, "method": {"name": "r²SCAN on a slab", "program": "our DFT code", "known_error": "In our r²SCAN tests on four faces of Fe and Ni, work functions were 0.25 to 1.0 eV too low, and Fe's mean surface energy matched measurement; other magnets' are untested."}, "notes": ["The slab was started in the crystal's magnetic order, and no other was tried at the face.", "The surface stress is rough: in our test on one face of a metal, it went from 0.8 to 1.9 N/m with the mesh and the thickness.", "The cut breaks 18.1 Ca–Ca (3.46 to 4.04 Å) and 10.2 Ca–In (3.24 to 3.71 Å) bonds per nm², for the two new faces together.", "The slab's two sides differ, so its energy and stress are their means, and any pair of numbers is in the order of the terminations.", "The slab is bare and stoichiometric. A learned potential (PET-OMat) chose its cut and starting positions, from which r²SCAN relaxed it, with its middle held. A reconstruction may have been missed, and no other thickness was tried."], "caution": "The crystal's structure or ground state is in some doubt; see the notes after the results.", "structure": {"cell": {"a": 9.583, "b": 9.661, "c": 9.727, "alpha": 69.79, "beta": 79.03, "gamma": 60.31}, "sites": [["Ca", "2i", 0.0208, 0.0994, 0.6479], ["Ca", "2i", 0.0454, 0.6219, 0.1103], ["Ca", "2i", 0.1215, 0.652, 0.7004], ["Ca", "2i", 0.2964, 0.0018, 0.1115], ["Ca", "2i", 0.3309, 0.2023, 0.3504], ["Ca", "2i", 0.3329, 0.2083, 0.7039], ["Ca", "2i", 0.3477, 0.731, 0.893], ["Ca", "2i", 0.4004, 0.5615, 0.3287], ["In", "1a", 0, 0, 0], ["In", "1g", 0, 0.5, 0.5], ["In", "2i", 0.3365, 0.34, 0.9736], ["In", "2i", 0.336, 0.8376, 0.5]], "relaxed_in": "r²SCAN", "starting_structure": "a calculated one from the Materials Project", "slab": {"atoms": 44, "thickness_A": 16.6, "surface_cell": {"a": 9.66, "b": 9.73, "gamma": 69.8}}}, "values": {"mean_surface_energy_J_per_m2": 0.64, "work_function_eV": [2.93, 2.82], "mean_tensile_surface_stress_averaged_over_directions_N_per_m": 0.6, "outer_atoms_move_out_from_slab_middle_A": [{"Ca": 0.05}, {"Ca": -0.23}]}, "ground_state": {"method": "r²SCAN", "program": "our DFT code", "energy_above_hull_meV_per_atom": 0, "magnetic_order": "ferromagnetic", "kind_of_order_is_decided_in_this_method": false}, "notes_on_the_results": {"notes": ["Another cut of this face gives 0.67 J/m².", "The remaining notes are on the crystal's structure and ground state.", "An estimate puts this formula's other structure higher. It rests on a stored DFT result in VASP's r²SCAN, shifted by a fit to the scale of our DFT code's r²SCAN. Only the shift depends on a structure that a learned potential relaxed.", "The magnetic order is undecided, since a rougher run with opposed spins, which are slight within the atomic spheres, ended near or below parallel spins and wasn't followed up. DFT often gives a metal weak moments that the real one lacks, so this one's may not be real."]}, "run_times": {"this_property": ["The learned potential PET-OMat, first guess at the structure, which DFT may not use (22 atoms): 7 s on 4 vCPUs (Intel Xeon).", "The learned potential PET-OMat, screening and relaxations of candidate slabs, 3 runs (at most 96 atoms): from 77 s (1 face) to 8.2 min (13 faces) on 16 vCPUs (AMD EPYC), summing to 12 min.", "Our DFT code, r²SCAN relaxation in a fixed cell, 6 runs (spin-polarised, cell with vacuum): from 5.4 min (44 atoms, 16 k-points, 5 steps) to 18 min (88 atoms, 8 k-points, 6 steps) on 16 vCPUs (AMD EPYC), summing to 64 min.", "Our DFT code, r²SCAN relaxation in a fixed cell (88 atoms, 8 k-points, spin-polarised, cell with vacuum, 7 steps): 23 min on 32 vCPUs (AMD EPYC).", "Our DFT code, r²SCAN single point, 11 runs (spin-polarised): from 5.5 min (44 atoms, 36 k-points, cell with vacuum) to 19 min (88 atoms, 18 k-points, cell with vacuum) on 16 vCPUs (AMD EPYC), summing to 1.7 h.", "Our DFT code, r²SCAN single point (88 atoms, 18 k-points, spin-polarised, cell with vacuum): 24 min on 32 vCPUs (AMD EPYC).", "Together these used 73 vCPU-hours.", "These runs were for 7 cuts of its faces together."]}}